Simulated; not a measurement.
{"formula": "Cs5TcO4F2", "space_group": "Amm2", "property": "Bader charges", "method": {"name": "r²SCAN+rVV10, with Bader's analysis of the density", "program": "our DFT code", "known_error": "In our tests on over 100 crystals, our DFT code's and VASP's mean charges of an element differed by 0.01 e in the median, and by about 0.3 e at most, in perchlorates, where our DFT code's match a calculation with all the electrons."}, "notes": ["A Bader charge is not an oxidation state: in a salt it's usually smaller, and in an alloy it also counts how the atoms share the space.", "Our own script averages the atoms' charges, and gives any maximum of the density on a bond between two like atoms of a non-metal or metalloid to those atoms.", "The remaining notes are on the crystal's structure and ground state.", "Without a U, the gap in r²SCAN+rVV10 of a compound with moments on an open d shell can be several times too narrow.", "r²SCAN+rVV10 can choose the wrong magnetic order, or give one to a crystal that really has none."], "caution": "The crystal's structure or ground state is in some doubt; see the notes after the results.", "values": {"mean_charges_e": {"Cs": 0.86, "Tc": 2.08, "O": -1.15, "F": -0.88}, "mean_basin_volumes_Å3": {"Cs": 35.0, "Tc": 13.9, "O": 18.6, "F": 17.7}}, "structure": {"cell": {"a": 8.402, "b": 10.399, "c": 6.941}, "sites": [["Cs", "2a", 0, 0, 0], ["Cs", "8f", 0.2652, 0.1821, 0.4928], ["Tc", "2b", 0.5, 0, -0.0052], ["O", "4c", 0.3232, 0, 0.1484], ["O", "4e", 0.5, 0.1385, 0.8299], ["F", "4d", 0, 0.2314, 0.7486]], "relaxed_in": "r²SCAN+rVV10", "starting_structure": "a calculated one from the Alexandria database"}, "ground_state": {"method": "r²SCAN+rVV10", "program": "our DFT code", "energy_above_hull_meV_per_atom": 41, "magnetic_order": "antiferromagnetic", "kind_of_order_is_decided_in_this_method": false}, "notes_on_the_results": {"notes": ["The remaining notes are on the crystal's structure and ground state.", "The magnetic order is undecided, since the lowest states are too close to rank with confidence."]}, "run_times": {"this_property": ["Our DFT code, r²SCAN+rVV10 single point with Bader charges (24 atoms, 90 k-points, spin-polarised): 1.8 min on 16 vCPUs (Intel Xeon)."]}}